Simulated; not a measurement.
{"formula": "Mg3Ga4", "space_group": "Immm", "property": "orbital make-up of the electronic states", "method": {"name": "r²SCAN, with Löwdin's projections of the states", "program": "our DFT code", "known_error": "In our tests on 61 crystals, our DFT code and VASP agreed within 0.05 eV on a centre and 1 point on a share nine times in ten, but another choice of orbitals often changes a share by 10 to 60% of itself, and typically moves a centre by 0.1 eV, or by 0.3 for an early metal's d and 0.7 for a metal's p."}, "notes": ["Our DFT code projects the states on free atoms' orbitals, made orthogonal by Löwdin's method, and our own script averages over energy, so counts and shares are approximate.", "A shell's centre is the mean energy of the middle 80% of its filled states, over all its element's atoms, and its marks are the means around their 10% and 90% points. Its count includes its share of the bonds, so a formally empty shell has one too.", "Energies are from the Fermi level, and states are counted down to −17 eV. A shell may have gaps between its marks, so its centre is a mean and needn't be a level. Weight in a distant band can pull a mark far out, and the centre too.", "Densities of states are of both spins, and are converged to about 5%, except beside narrow peaks and in dips. Those at the Fermi level are averaged over about 0.1 eV, so beside a steep edge they take in its tail.", "The rest of the states lies in shells that aren't named, such as most elements' outer s, or in no orbital, as between the atoms. Most metals' empty p shells aren't projected on, so their neighbours' counts and shares take in part of that weight."], "values": {"filled_shells": {"Ga 4s": {"electrons_per_atom": 1.4, "centre_eV": -5.84, "lower_mark_eV": -9.4, "upper_mark_eV": -1.4}, "Ga 4p": {"electrons_per_atom": 2.5, "centre_eV": -3.38, "lower_mark_eV": -7.8, "upper_mark_eV": -0.7}}, "states_at_the_fermi_level_per_eV_per_atom": 0.33, "mean_states_per_eV_per_atom_in_ranges_from_the_fermi_level": {"−1.5 to 0 eV": 0.34, "−0.3 to 0 eV": 0.32, "0 to 0.3 eV": 0.3, "0 to 1.5 eV": 0.36}, "shares_at_the_fermi_level_percent": {"Ga 4p": 63, "Ga 4s": 17, "the rest": 20}, "states_at_the_fermi_level_per_eV_per_atom_of_its_element": {"Ga 4s": 0.099, "Ga 4p": 0.36}}, "structure": {"cell": {"a": 3.062, "b": 3.972, "c": 21.216}, "sites": [["Mg", "2a", 0, 0, 0], ["Mg", "4i", 0, 0, 0.144], ["Ga", "4i", 0, 0, 0.2817], ["Ga", "4i", 0, 0, 0.4285]], "relaxed_in": "r²SCAN", "starting_structure": "a calculated one from the Alexandria database"}, "ground_state": {"method": "r²SCAN", "program": "our DFT code", "energy_above_hull_meV_per_atom": 74, "magnetic_order": "none"}, "notes_on_the_results": {"notes": ["Within 1.5 eV of the Fermi level the density of states, per eV and atom and averaged over about 0.1 eV, is highest (0.41) at +0.60 eV. Within 1.5 eV of the Fermi level it is lowest (0.29) at +0.20 eV."]}, "run_times": {"this_property": ["Our DFT code, r²SCAN single point with density of states (7 atoms, 12×12×12 k-mesh, 22×22×22 k-mesh for the density of states): 42 s on 16 vCPUs (AMD EPYC)."]}}